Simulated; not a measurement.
{"formula": "Fe8N", "space_group": "I4/mmm", "property": "phonon spectrum", "method": {"name": "harmonic phonons by finite displacements in r²SCAN", "program": "The DFT code for the forces and phonopy 4.13 for the interpolation, with our own scripts for the force constants and sums", "known_error": "In our tests on crystals that r²SCAN makes magnetic metals, the highest optical frequency at Γ, without any longitudinal shift, was typically 4% from the measured one and at worst 19% (12 crystals), but it gave a stable ferromagnet (hcp Co) a large imaginary mode in two programs."}, "notes": ["The force constants are from frozen waves at 7 distinct wavevectors, on a superlattice that is at least 11 Å across.", "The electrons are smeared by 0.15 eV, which weakens any anomaly that comes from the Fermi surface.", "The sums over the modes are given whether or not the crystal survives to each temperature, and leave out anharmonicity, thermal expansion, the electrons' part and the spins' part.", "The k-points can move a metal's low modes far: in our tests a denser mesh raised one by half in one metal, and made a large imaginary one real in another.", "An instability that the Fermi surface causes between the calculated wavevectors could be missed, as could a weak one to a uniform strain.", "The Debye temperature is that of a Debye spectrum with the same mean frequency, and can lie far from the usual one, which rests on the sound waves.", "The dispersion's lines are in the reciprocal axes of the conventional cell, and run from Γ up to the wave that doubles the primitive cell. A point with * is interpolated, which is least sure for the lowest branches, and can make a real mode imaginary.", "Wavevectors q are in the reciprocal axes of the conventional cell.", "The remaining notes are on the crystal's structure and ground state.", "r²SCAN can give a metal moments that are too large, or that the real one lacks, and can choose the wrong order."], "values": {"has_imaginary_modes": false, "highest_frequency_cm-1": 743, "optical_frequencies_at_gamma_cm-1": [131, 131, 163, 183, 183, 196, 203, 211, 218, 218, 244, 262, 262, 269, 269, 271, 271, 273, 305, 305, 396, 514, 514, 699], "frequencies_at_zone_boundary_cm-1": {"q = (1/2, 0, 1/2)": [104, 120, 143, 146, 159, 172, 193, 196, 199, 205, 209, 217, 220, 228, 244, 245, 248, 262, 266, 275, 284, 298, 300, 357, 521, 524, 739], "q = (1/2, 1/2, 0)": [115, 121, 125, 131, 151, 156, 175, 182, 213, 214, 215, 220, 222, 235, 239, 242, 251, 254, 258, 262, 271, 301, 309, 369, 522, 527, 707], "q = (0, 0, 1)": [161, 161, 170, 170, 178, 179, 184, 194, 194, 200, 205, 205, 216, 218, 232, 232, 244, 244, 260, 266, 266, 268, 314, 335, 529, 529, 710]}, "dispersion_cm-1": {"(ζ, 0, 0)": {"ζ = 0": [0, 0, 0, 131, 131, 163, 183, 183, 197, 203, 211, 218, 218, 244, 262, 262, 269, 269, 271, 271, 273, 305, 305, 396, 514, 514, 699], "ζ = 1/2": [97, 110, 151, 153, 156, 178, 180, 185, 187, 196, 199, 211, 220, 221, 239, 245, 254, 256, 258, 262, 277, 300, 322, 367, 519, 520, 707], "ζ = 1": [161, 161, 170, 170, 178, 179, 184, 194, 194, 200, 205, 205, 216, 218, 232, 232, 244, 244, 260, 266, 266, 268, 314, 335, 529, 529, 710]}, "(ζ, ζ, 0)": {"ζ = 0": [0, 0, 0, 131, 131, 163, 183, 183, 197, 203, 211, 218, 218, 244, 262, 262, 269, 269, 271, 271, 273, 305, 305, 396, 514, 514, 699], "ζ = 1/4*": [61, 69, 126, 140, 142, 166, 171, 178, 194, 206, 213, 214, 222, 226, 250, 255, 261, 263, 266, 266, 274, 307, 311, 383, 517, 518, 704], "ζ = 1/2": [115, 121, 125, 131, 151, 156, 175, 182, 213, 214, 215, 220, 222, 235, 239, 242, 251, 254, 258, 262, 271, 301, 309, 369, 522, 527, 707]}, "(0, 0, ζ)": {"ζ = 0": [0, 0, 0, 131, 131, 163, 183, 183, 197, 203, 211, 218, 218, 244, 262, 262, 269, 269, 271, 271, 273, 305, 305, 396, 514, 514, 699], "ζ = 1/2": [95, 95, 138, 148, 148, 182, 184, 196, 200, 200, 207, 207, 227, 237, 254, 254, 258, 258, 260, 275, 287, 292, 292, 358, 522, 522, 741], "ζ = 1": [161, 161, 170, 170, 178, 179, 184, 194, 194, 200, 205, 205, 216, 218, 232, 232, 244, 244, 260, 266, 266, 268, 314, 335, 529, 529, 710]}}, "density_of_states": {"bin_width_cm-1": 40, "percent_of_modes": [0, 1, 4, 12, 17, 20, 23, 7, 3, 2, 0, 0, 2, 6, 0, 0, 0, 2, 2]}, "mean_frequency_cm-1": 260, "mean_frequency_by_element_cm-1": {"Fe": 224, "N": 545}, "debye_temperature_of_the_mean_frequency_K": 498, "widest_gap_cm-1": 170, "branch_groups": [{"branches": 24, "range_cm-1": [0, 396], "kinetic_energy_percent": {"Fe": 98}}, {"branches": 2, "range_cm-1": [514, 529], "kinetic_energy_percent": {"N": 87, "Fe": 13}}, {"branches": 1, "range_cm-1": [699, 743], "kinetic_energy_percent": {"N": 88, "Fe": 12}}], "zero_point_energy_meV_per_atom": 48.3, "vibrational_free_energy_meV_per_atom": {"50 K": 48, "100 K": 47, "200 K": 36, "298 K": 15, "600 K": -87, "1000 K": -280}, "vibrational_entropy_J_per_K_mol_atoms": {"50 K": 0.9, "100 K": 5.3, "200 K": 15.7, "298 K": 23.8, "600 K": 39.9, "1000 K": 52.3}, "isochoric_heat_capacity_J_per_K_mol_atoms": {"50 K": 2.8, "100 K": 10.7, "200 K": 18.7, "298 K": 21.6, "600 K": 24.0, "1000 K": 24.6}, "isochoric_specific_heat_at_298_K_J_per_g_K": 0.422, "mean_on_site_force_constant_N_per_m": {"Fe": 185, "N": 264}, "rms_displacement_along_one_axis_at_298_K_Å": {"Fe": 0.065, "N": 0.067}, "rms_displacement_along_one_axis_at_0_K_Å": {"Fe": 0.039, "N": 0.051}, "rms_displacement_by_axis_at_298_K_Å": {"Fe": {"c": 0.069, "perpendicular to c": 0.063}, "N": {"c": 0.062, "perpendicular to c": 0.069}}}, "structure": {"cell": {"a": 5.72, "c": 6.173}, "sites": [["Fe", "4d", 0, 0.5, 0.25], ["Fe", "4e", 0, 0, 0.2985], ["Fe", "8h", 0.2409, 0.2409, 0], ["N", "2a", 0, 0, 0]], "relaxed_in": "r²SCAN", "starting_structure": "a calculated one from the Materials Project"}, "ground_state": {"method": "r²SCAN", "program": "dft", "energy_above_hull_meV_per_atom": 0, "magnetic_order": "ferromagnetic"}, "notes_on_the_results": {"notes": ["The zone's boundary is listed only where a wave doubles the cell. The softest mode there has 98% of its kinetic energy on Fe. Fe moves furthest.", "The forces are those of its calculated ferromagnetic order at 0 K."]}, "run_times": {"this_property": ["r²SCAN single point (9 atoms, 864 k-points, spin-polarised): 19 s on 4 vCPUs (AMD EPYC).", "r²SCAN single point, 36 runs (spin-polarised): from 45 s (9 atoms, 864 k-points) to 9.4 min (36 atoms, 216 k-points) on 16 vCPUs (AMD EPYC), summing to 2.0 h.", "phonopy, phonon spectrum and thermal properties from given force constants (9 atoms): 2 s on 4 vCPUs (AMD EPYC).", "phonopy, phonon density of states from given force constants (9 atoms): 2 s on 4 vCPUs (AMD EPYC).", "phonopy, phonon dispersion from given force constants (9 atoms): 2 s on 4 vCPUs (AMD EPYC).", "Together these used 33 vCPU-hours."]}}